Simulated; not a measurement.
{"formula": "RbGaAl2I8", "space_group": "P-3", "property": "orbital make-up of the electronic states", "method": {"name": "r²SCAN+rVV10, with Löwdin's projections of the states", "program": "our DFT code", "known_error": "In our tests on 61 crystals, our DFT code and VASP agreed within 0.05 eV on a centre and 1 point on a share nine times in ten, but another choice of orbitals often changes a share by 10 to 60% of itself, and typically moves a centre by 0.1 eV, or by 0.3 for an early metal's d and 0.7 for a metal's p."}, "notes": ["Our DFT code projects the states on free atoms' orbitals, made orthogonal by Löwdin's method, and our own script averages over energy, so counts and shares are approximate.", "A shell's centre is the mean energy of the middle 80% of its filled states, over all its element's atoms, and its marks are the means around their 10% and 90% points. Its count includes its share of the bonds, so a formally empty shell has one too.", "Energies are from the valence-band top, and states are counted down to −17 eV. A shell may have gaps between its marks, so its centre is a mean and needn't be a level. Weight in a distant band can pull a mark far out, and the centre too.", "The shares of the highest filled and the lowest empty state are means over any states that are degenerate with them. Those within 0.3 eV can differ, since a flatter band nearby can outweigh that state.", "These states are calculated without spin–orbit coupling, which would split I 5p and Rb 4p.", "The remaining notes are on the crystal's structure and ground state.", "The gap of a halide in r²SCAN+rVV10 is typically 25 to 35% too narrow, by our tests."], "caution": "Some of these results are doubtful; see the notes after them.", "structure": {"cell": {"a": 7.337, "c": 10.721}, "sites": [["Rb", "1a", 0, 0, 0], ["Ga", "1b", 0, 0, 0.5], ["Al", "2d", "1/3", "2/3", 0.2399], ["I", "2d", "1/3", "2/3", 0.0032], ["I", "6g", -0.0037, 0.3437, 0.3145]], "relaxed_in": "r²SCAN+rVV10", "starting_structure": "a calculated one from the Alexandria database"}, "values": {"filled_shells": {"Rb 4p": {"electrons_per_atom": 6.0, "centre_eV": -10.95, "lower_mark_eV": -11.0, "upper_mark_eV": -10.9}, "Ga 4s": {"electrons_per_atom": 1.9, "centre_eV": -3.28, "lower_mark_eV": -5.6, "upper_mark_eV": -0.1}, "Ga 4p": {"electrons_per_atom": 1.1, "centre_eV": null, "lower_mark_eV": null, "upper_mark_eV": -1.4}, "Al 3p": {"electrons_per_atom": 1.8, "centre_eV": null, "lower_mark_eV": null, "upper_mark_eV": -2.3}, "I 5p": {"electrons_per_atom": 5.3, "centre_eV": -1.98, "lower_mark_eV": -3.9, "upper_mark_eV": -0.9}}, "shares_within_0.3_eV_of_the_valence_band_top_percent": {"I 5p": 66, "Ga 4s": 29, "Al 3p": 2, "the rest": 3}, "shares_within_0.3_eV_of_the_conduction_band_bottom_percent": {"Ga 4p": 31, "I 5p": 24, "Al 3p": 4, "the rest": 42}, "shares_of_the_highest_filled_state_percent": {"I 5p": 66, "Ga 4s": 30, "the rest": 3}, "shares_of_the_lowest_empty_state_percent": {"Ga 4p": 30, "I 5p": 23, "Al 3p": 4, "the rest": 43}}, "ground_state": {"method": "r²SCAN+rVV10", "program": "our DFT code", "energy_above_hull_meV_per_atom": 16, "magnetic_order": "none"}, "notes_on_the_results": {"notes": ["Part of Ga 4p lies far down, among the s bands, which pull its lower mark down to −12.4 eV, and can pull its centre too, which comes out at −3.88 eV, so neither is given as a value.", "Part of Al 3p lies far down, among the s bands, which pull its lower mark down to −12.3 eV, and can pull its centre too, which comes out at −5.73 eV, so neither is given as a value.", "The highest energy at which Rb 4p holds most of the states is −10.92 eV, and the next band begins 5.15 eV above that.", "The rest of the states lies in shells that aren't named, such as most elements' outer s, or in no orbital, as between the atoms. At the conduction-band bottom it is so large that the named shells are a poor description. Most metals' empty p shells aren't projected on, so their neighbours' counts and shares take in part of that weight."]}, "run_times": {"this_property": ["Our DFT code, r²SCAN+rVV10 single point with density of states (12 atoms, 48 k-points, 486-point k-mesh for the density of states): 31 s on 16 vCPUs (Intel Xeon)."]}}